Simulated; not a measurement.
{"material": "Pm-3m HfIr₃(100) on P4/mmm CuAu(001)", "family": "joints between two conductors", "design": {"substrate": "CuAu", "film": "HfIr3", "fit": 1}, "method": "One abrupt interface between two stoichiometric slabs in vacuum, at 0 K, with the film strained to the substrate. Indices are on the axes of each space group's standard setting. Each crystal was relaxed beforehand in r²SCAN+rVV10 in VASP. The learned potential PET-MAD ranked its faces and endings, and with D3 chose the arrangement, and but for magnetic metals and some other magnets set the film's thinning and inner displacements and each slab's far face, which DFT holds as they are. r²SCAN+rVV10 in our DFT code (PAW, 480 eV, dipole correction) relaxed up to 6 Å on each side of the interface, and the same atoms of each slab alone, for up to three pairs of endings. The values are those of the pair with the highest work of separation less the cost of its two cuts, which is the potential's less what the bare slabs gain in DFT.", "check_against_measurements": {"summary": "The works were compared with published values for 30 pairs. The 6 pairs of solid elements, whose values rest on estimated surface energies, were 0.27 J/m² off (root mean square), but the 24 of a metal on a carbide, nitride or boride, mostly measured as liquid drops and then raised by 28% (the median by which the solid metals' calculated surface energies exceed their liquids' measured surface tensions), were 1.3 J/m² too high on average, and their differences hardly beat predicting none (1.15 against 1.26 J/m²). The work functions of 41 faces, nearly all of elements, were 0.31 eV off, and 0.11 eV too low on average. Works between other compounds, and the distance, are unchecked. About a fifth of the library was added after this comparison: most of its magnets, ordered alloys and semimetals, every crystal of over 24 atoms, and those with Pr, Nd or a noble gas.", "properties": {"work of separation": {"bar": "missed, with an error in a change of 1.18 J/m², against a bar of 0.45 and 1.44 for predicting no change", "least_change_taken_as_resolved": "1.45 J/m²"}, "contact potential": {"bar": "missed, with an error in a change of 0.41 eV, against a bar of 0.30 and 0.82 for predicting no change", "least_change_taken_as_resolved": "0.45 eV"}}}, "warnings": ["Nothing tests how far the two crystals would react in time, or whether this interface could be grown. Other faces, endings or oxygen contents can give very different values."], "caution": "Some of these results are doubtful; see the notes after them.", "substrate": {"formula": "CuAu", "space_group": "P4/mmm", "face": "(001)", "cells_in_the_ending": 1, "outer_planes_before_relaxing": "Cu, Au at 1.7 Å", "on_the_relaxed_bare_face": "each element's outermost atom lies at a depth of 0.0 Å for Cu and 1.6 Å for Au", "bare_work_function_eV": 4.44}, "film": {"formula": "HfIr3", "space_group": "Pm-3m", "face": "(100)", "cells_in_the_ending": 1, "outer_planes_before_relaxing": "Ir₂, HfIr at 2.0 Å", "on_the_relaxed_bare_face": "each element's outermost atom lies at a depth of 0.0 Å for Ir and 1.8 Å for Hf", "note": "The lattice lengths are the unstrained crystal's, and the bare levels the strained film's.", "bare_work_function_eV": 5.17}, "fit": "1 cell of HfIr₃(100) on 2 of CuAu(001), with [001] along [110], in 16.8 Å² and 28 atoms; the film is strained by +4.4% and +4.4% in the plane and −3.4% along its normal", "values": {"work_of_separation_J_per_m2": 5.21, "shortest_distance_across_A": 2.59, "contact_potential_eV": 0.74}, "standard_errors": {}, "definitions": {"work_of_separation_J_per_m2": "The energy to part the interface into two relaxed slabs, with the film still strained.", "shortest_distance_across_A": "The shortest distance between an atom of the substrate and one of the film.", "contact_potential_eV": "The film's work function less the substrate's, on the bare faces that join."}, "search": ["the learned potential PET-MAD, with D3's dispersion, relaxed 32 placings of 4 pairs of endings, and has a work of separation of 5.50 J/m² for this one", "CuAu ends, before relaxing and in one cell of its face, in Cu, Au at 1.7 Å", "HfIr₃ ends, before relaxing and in one cell of its face, in Ir₂, HfIr at 2.0 Å"], "other_endings": ["in the same DFT with HfIr₃ ending in HfIr, Ir₂ at 2.0 Å, which ranks 0.27 J/m² behind: contact potential +0.27 eV and work of separation 4.86 J/m², with a bare work function of 4.71 eV for HfIr₃ and Ir–Cu nearest across (its joined cell's furthest atom, of Hf, moved 0.15 Å)", "in the same DFT with CuAu ending in Au, Cu at 1.7 Å and HfIr₃ ending in HfIr, Ir₂ at 2.0 Å, which ranks 0.82 J/m² behind: contact potential −0.38 eV and work of separation 4.32 J/m², with a bare work function of 5.09 eV for CuAu, a bare work function of 4.71 eV for HfIr₃ and Ir–Au nearest across (its joined cell's furthest atom, of Hf, moved 0.13 Å)"], "bonding": "shortest distance across 2.59 Å (Ir–Cu, the film's atom first); contacts within 1.17 times their covalent radii and 0.7 Å of both atoms' shortest: Ir–Cu 47.6 per nm² at 2.59–2.61 Å", "structure": {"cell_A": [[2.898, 2.898, 0.0], [-2.898, 2.898, 0.0], [0.0, 0.0, 36.0]], "symbols": "Au Cu Au Cu Au Cu Au Cu Au Cu Au Cu Au Cu Au Cu Hf Ir Ir Ir Hf Ir Ir Ir Hf Ir Ir Ir", "substrate_atoms": 16, "positions_from_the_learned_potential_A": [[-1.45, 4.34, 6.56], [-0.0, 5.79, 8.21], [-1.45, 4.35, 9.93], [0.0, 0.0, 11.63], [1.45, 1.45, 13.35], [-2.9, 2.9, 15.05], [-1.45, 4.35, 16.74], [2.89, 2.9, 18.43], [1.45, 4.34, 6.56], [-0.0, 2.9, 8.21], [-1.45, 1.45, 9.93], [0.0, 2.9, 11.63], [-1.45, 1.45, 13.35], [-0.0, 2.9, 15.05], [1.45, 4.35, 16.74], [-0.0, 2.89, 18.44], [2.89, 2.9, 29.44], [-0.0, 2.89, 29.43], [1.44, 1.45, 27.63], [1.45, 4.35, 27.63], [2.89, 2.9, 25.66], [-0.01, 2.9, 25.7], [1.44, 1.45, 23.79], [1.44, 4.35, 23.79], [2.89, 2.9, 21.9], [-0.0, 2.89, 21.85], [-1.45, 4.35, 20.03], [1.44, 4.34, 20.03]], "relaxed_positions_A": [[-1.45, 4.34, 6.56], [-0.0, 5.79, 8.21], [-1.45, 4.35, 9.93], [0.0, 0.0, 11.63], [1.45, 1.45, 13.35], [-2.9, 2.9, 15.06], [-1.45, 4.35, 16.76], [2.9, 2.9, 18.41], [1.45, 4.34, 6.56], [-0.0, 2.9, 8.21], [-1.45, 1.45, 9.93], [0.0, 2.9, 11.63], [-1.45, 1.45, 13.35], [-0.0, 2.9, 15.05], [1.45, 4.35, 16.76], [-0.0, 2.89, 18.45], [2.89, 2.9, 29.39], [0.0, 2.89, 29.39], [1.45, 1.45, 27.58], [1.45, 4.35, 27.58], [2.89, 2.9, 25.61], [0.0, 2.9, 25.66], [1.45, 1.45, 23.78], [1.45, 4.35, 23.78], [2.9, 2.9, 21.89], [-0.0, 2.9, 21.82], [-1.45, 4.35, 20.03], [1.45, 4.35, 20.03]], "largest_force_eV_per_A": 0.016}, "notes_on_the_results": {"warnings": ["The calculated cell of CuAu differs in shape from its measured one by over 5%, so the fit and the strains may not be the real crystal's."]}, "run_times": ["structure search with the learned potential PET-MAD and D3 (28 atoms): 75 s on 16 vCPUs (AMD EPYC).", "r²SCAN+rVV10 relaxation of a slab in our DFT code, 7 runs (12 to 28 atoms): 13 to 75 s each on 16 vCPUs (AMD EPYC).", "r²SCAN+rVV10 single point of a slab in our DFT code, 7 runs (12 to 28 atoms): 13 to 114 s each on 16 vCPUs (AMD EPYC, Intel Xeon)."]}